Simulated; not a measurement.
{"formula": "Zr3Rh4Si4", "space_group": "Immm", "property": "Bader charges", "method": {"name": "r²SCAN, with Bader's analysis of the density", "program": "our DFT code", "known_error": "In our tests on over 100 crystals, our DFT code's and VASP's mean charges of an element differed by 0.01 e in the median, and by about 0.3 e at most, in perchlorates, where our DFT code's match a calculation with all the electrons."}, "notes": ["Sites are numbered by element in the order of the structure's list, and are given only where an element's atoms differ by 0.05 e or more.", "A Bader charge is not an oxidation state: in a salt it's usually smaller, and in an alloy it also counts how the atoms share the space.", "Our own script averages the atoms' charges, and gives any maximum of the density on a bond between two like atoms of a non-metal or metalloid to those atoms.", "Electrons between the atoms, as in an electride, count as an atom's unless the density has a maximum there."], "values": {"mean_charges_e": {"Zr": 1.66, "Rh": -1.08, "Si": -0.16}, "charges_of_unlike_sites_e": {"Si1": -0.63, "Si2": 0.3}, "mean_basin_volumes_Å3": {"Zr": 13.5, "Rh": 18.1, "Si": 14.7}}, "structure": {"cell": {"a": 3.865, "b": 6.825, "c": 13.029}, "sites": [["Zr", "2a", 0, 0, 0], ["Zr", "4j", 0.5, 0, 0.3772], ["Rh", "8l", 0, 0.2975, 0.3267], ["Si", "4h", 0, 0.1907, 0.5], ["Si", "4i", 0, 0, 0.2176]], "relaxed_in": "r²SCAN", "starting_structure": "a calculated one from the Alexandria database"}, "ground_state": {"method": "r²SCAN", "program": "our DFT code", "energy_above_hull_meV_per_atom": 14, "magnetic_order": "none"}, "run_times": {"this_property": ["Our DFT code, r²SCAN single point with Bader charges (11 atoms, 540 k-points): 52 s on 4 vCPUs (AMD EPYC)."]}}